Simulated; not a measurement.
{"formula": "Na3Ag2SbO6", "space_group": "C2/m", "property": "Mössbauer parameters", "of": {"nucleus": "121Sb"}, "method": {"name": "r²SCAN", "program": "dft", "known_error": "In our tests its isomer shifts missed 16 measured ones by 0.5 mm/s on average, and its quadrupole couplings missed 83 measured ones of various elements, three of them Sb's, by 10% in the median."}, "notes": ["The parameters are for atoms at rest. Velocities are for the γ ray of 37.13 keV. The coupling is eQVzz, for the ground level's tabulated quadrupole moment Q of −543 mb (Stone, IAEA, INDC(NDS)-0833, 2021).", "The hyperfine field rests on the calculated magnetic order, leaves out its orbital and dipolar parts, and isn't given as a value. At Sb in Pd₂MnSb it was 15% too large (Phys. Rev. C 13, OSTI 7362589).", "The isomer shift is against InSb, from the density at the nucleus by a straight line that is fitted to the measured shifts of 16 sites. In our tests that line put InSb itself at +0.47 mm/s, and not at zero. How well it ranks similar crystals hasn't been tested.", "Spin–orbit coupling is left out, which can move the gradients at and beside Sb. In our tests it moved some heavy elements' by next to nothing, and Bi's in Bi₂Se₃ by over half.", "The gradients are those of the magnetic state, whose order, uneven filling of the orbitals or slight distortion can give a site a gradient or an asymmetry that the structure's symmetry forbids.", "The remaining notes are on the crystal's structure and ground state.", "r²SCAN can choose the wrong magnetic order, or give one to a crystal that really has none."], "caution": "The crystal's structure or ground state is in some doubt; see the notes after the results.", "structure": {"cell": {"a": 6.009, "b": 9.433, "c": 5.876, "beta": 115.05}, "sites": [["Na", "2a", 0, 0, 0], ["Na", "4g", 0, 0.3256, 0], ["Ag", "4h", 0, 0.1691, 0.5], ["Sb", "2d", 0, 0.5, 0.5], ["O", "4i", 0.2726, 0, 0.6833], ["O", "8j", 0.2009, 0.3493, 0.7336]], "relaxed_in": "r²SCAN", "starting_structure": "a calculated one, made by putting other elements into a structure from the Materials Project or the Crystallography Open Database and relaxing it with the learned potential PET-OMat"}, "values": {"sites": {"Sb": {"isomer_shift_mm_per_s": 7.29, "quadrupole_coupling_mm_per_s": -3.82, "Vzz_1e21_V_per_m2": 8.7, "asymmetry": 0.19, "Vzz_axis": "towards a neighbouring O", "contact_hyperfine_field_T": null}}}, "ground_state": {"method": "r²SCAN", "program": "dft", "energy_above_hull_meV_per_atom": 35, "magnetic_order": "antiferromagnetic"}, "notes_on_the_results": {"notes": ["At Sb the calculation gives a contact hyperfine field of zero.", "By Löwdin's projections, Sb's valence shell holds 1.03 s and 1.85 p electrons, of which the p orbital along the axis of Vzz holds 0.62 electrons, and the two across it 0.61 each on average. These counts move charge from anions to cations, so they compare only between sites with like neighbours, and to about 0.03 electron. In our tests an imbalance of under 0.2 electron followed the gradient poorly. In a few test crystals an s electron was worth about −19 mm/s of shift, and a p electron +1.", "The remaining notes are on the crystal's structure and ground state.", "Without a U, the gap in r²SCAN of a compound with moments on an open d shell can be several times too narrow."]}, "run_times": {"this_property": ["r²SCAN single point with electric field gradients (24 atoms, 147 k-points, spin-polarised): 78 s on 16 vCPUs (Intel Xeon).", "r²SCAN single point (24 atoms, 147 k-points, spin-polarised): 2.4 min on 16 vCPUs (Intel Xeon).", "Together these used 59 vCPU-minutes."]}}